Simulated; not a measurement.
{"title": "Sb(CH₃)₃(g) → Sb(CH₃)₂* + CH₃*, at two top atoms that face each other across a trough (bare In and bare P) on InP(110)", "sort": "dissociative adsorption", "process": "epitaxy on InP from the vapour, or its doping, pretreatment or contamination", "equation": "Sb(CH₃)₃(g) → Sb(CH₃)₂* + CH₃*", "surface": "InP(110): unreconstructed, and the face of cleavage rather than the usual one of growth. It is clean. The site is two top atoms that face each other across a trough (In and P), which are bare. In the equation, * marks a group on the surface.", "molecules": ["trimethylantimony"], "series": [{"series": "dissociative adsorption, as the reaction changes (crystal: InP; face: (110); cover of the other sites: none; at two top atoms that face each other across a trough (bare In and bare P))", "what_changes": "the reaction", "here": "Sb(CH₃)₃(g) → Sb(CH₃)₂* + CH₃*"}, {"series": "dissociative adsorption, as the site changes (reaction: Sb(CH₃)₃(g) → Sb(CH₃)₂* + CH₃*; crystal: InP; face: (110); cover of the other sites: none)", "what_changes": "the site", "here": "at two top atoms that face each other across a trough (bare In and bare P)"}, {"series": "dissociative adsorption, as the crystal changes (reaction: Sb(CH₃)₃(g) → Sb(CH₃)₂* + CH₃*; face: (110); cover of the other sites: none; site: two top atoms that face each other across a trough)", "what_changes": "the crystal", "here": "InP, at two top atoms that face each other across a trough (bare In and bare P)"}], "method": {"slab": "The slab has 5 atomic layers, and was built at the bulk's r²SCAN+rVV10 lattice constants. Its lowest layer is held, as is the underside's ending of H. The top's reconstruction and cover were chosen, and weren't tested against others. For this record DFT relaxed all but the 24 held atoms of the slab's 72 (In₃₀P₃₀H₁₂), in a periodic cell of 12.49 by 11.77 Å at 90° (1.47 nm²) that is 27.5 Å high. Any DFT that went into making the slab beforehand, as for its lattice constants, was done in our DFT code, another plane-wave PAW code.", "dft": "Plane-wave PAW DFT in VASP 6.6.1, with a cutoff of 500 eV, a 2×2 mesh of k-points shifted from Γ by 0.5 and 0.5 of a step, Gaussian smearing of 0.02 eV and a dipole correction. Each gas is one molecule in a box, at the same cutoff. The PAW datasets are VASP's C_GW_new, H_GW, In_d, P_h and Sb_GW, whose projectors are applied in real space on slabs. Structures were converged on r²SCAN+rVV10's own forces, to 0.03 eV/Å unless a doubt says otherwise, by our optimiser, in which a learned potential only chooses the next point. Each energy is then a single point from a fresh start, with its total moment held at a whole number. Where a closed shell on a slab had orbitals that polarise easily, or a narrow gap, a start with opposed moments was tried too, and a triplet if that won, if the gap was narrow or, in r²SCAN+rVV10, if one atom had filled and empty levels close together. A molecule with a small gap was tried at other total moments. Other methods began from r²SCAN+rVV10's moments, and on a slab kept an open shell's total. The lowest state is given, and that search can miss a lower one. The values in HSE06-D3(BJ), rev-vdW-DF2 and RPBE are such single points on r²SCAN+rVV10's structures, and not those methods' own minima or saddles. RPBE has no dispersion term, so can put a state that dispersion binds, as it does a large adsorbed molecule, far too high. Short launches in RPBE start each run, seed its spins, and print the charges of r²SCAN+rVV10's orbitals, which they then hold still. Their energies and forces, of which VASP can warn, aren't used.", "search": "Paths were searched with the potential PET-MAD (PET-MAD-S 1.6, learned from r²SCAN without spin), with D3(BJ) added. From 2 choices of reacting atoms it relaxed 102 poses with the bonds half made, tried to climb from 16 of them to saddles, and drove the bonds from 10 other starts, and found 15 paths, repeats included. The choices were of these sorts: Sb(CH₃)₂ goes to the In atom and CH₃ to the P atom; Sb(CH₃)₂ goes to the P atom and CH₃ to the In atom. 3 of the lowest paths were then tried in DFT. The record gives one that runs downhill from the gas if there is one, and otherwise the lowest, preferring those without side reactions. Each saddle has a negative curvature in DFT, and was followed down on both sides. A lower path, or another reaction altogether, may exist. Any barrier between the gas and the path's start wasn't searched for in DFT.", "zero_point_terms": "They are harmonic, from the vibrations of 15 atoms at and around the reacting bonds, with all the others held. Each is for r²SCAN+rVV10's own states, and needn't suit a method whose value is between others. None is given for a value whose free molecule isn't wholly among those atoms. DFT's are from central differences of 0.03 Å, which soften the turning of an X–H, so that a free H₂'s or HF's reads up to about 200i cm⁻¹. "}, "known_errors": ["This sort of step missed our check against measurements. Against 3 measured activation energies of hydrides' and HCl's sticking on Si(001) and Ge(001), with zero-point terms added and the lowest of our mechanisms for each, r²SCAN+rVV10 was off by 0.33 eV on average (98% of their mean size), and too low in each. On the same structures the error was 0.26 eV (77%) in HSE06-D3(BJ), 0.21 eV (62%) in rev-vdW-DF2, 0.19 eV (57%) in RPBE. An apparent activation energy of sticking is only a rough measure of the saddle's energy from the gas. These checks, and any counts of repeated searches, are from calculations in our DFT code, another code. On our DFT code's structures for 81 cases, VASP's barriers and energies differed from that code's by a mean 0.016 eV in r²SCAN+rVV10 (1.4% of their mean size), by 0.009 eV or less in HSE06-D3(BJ) and RPBE (under 1%), and by 0.031 eV in rev-vdW-DF2 (3%). In the 38 quickest of 64 cases that were repeated whole, r²SCAN+rVV10's values differed by a median 0.013 eV (1%). But three of those searches ended with another path or site, and had values up to fourfold, or 1.5 eV, apart.", "In 94 random steps of this kind, a second search with two to four times the tries found a path more than 0.1 eV lower, or one with no barrier, in 6, where barriers averaged 1.0 eV. Six slower ones hadn't ended, and neither search can find a mechanism that wasn't among its routes.", "In our DFT code, a finer k-mesh moved barriers and reaction energies by under 0.01 eV on average (under 1%), and by 0.17 eV at most.", "Energies are electronic ones, extrapolated to no smearing, with no zero-point, thermal or entropy terms and no spin–orbit coupling. They hold for this slab and coverage, and the slab's size wasn't varied for this case."], "reacting_bonds": {"site_and_mechanism": "Sb(CH₃)₂ goes to the P atom and CH₃ to the In atom", "bonds_to_form": ["Sb73–P10", "C74–In8"], "bonds_to_break": ["Sb73–C74"]}, "outcome": "One saddle was found on the path.", "values": [{"quantity": "barrier", "definition": "The energy of the saddle less that of the path's start.", "eV": {"r²SCAN+rVV10": 1.16, "HSE06-D3(BJ)": 1.19, "rev-vdW-DF2": 1.06, "RPBE": 1.42}, "agreement": "The slab's 3 methods with dispersion span 0.13 eV, or 11% of r²SCAN+rVV10's value.", "zero_point_term_to_add_eV": {"r²SCAN+rVV10": -0.05}}, {"quantity": "saddle's energy from the gas", "definition": "The energy of the saddle less that of the reactants apart. It's negative where the saddle lies below the gas's level.", "eV": {"r²SCAN+rVV10": 0.05, "HSE06-D3(BJ)": -0.17, "rev-vdW-DF2": 0.07, "RPBE": 1.2}, "agreement": "The slab's 3 methods with dispersion disagree on the sign, and span 0.24 eV. RPBE, without dispersion, has the same sign as r²SCAN+rVV10."}, {"quantity": "reverse barrier", "definition": "The energy of the saddle less that of the path's end.", "eV": {"r²SCAN+rVV10": 0.72, "HSE06-D3(BJ)": 0.74, "rev-vdW-DF2": 0.68, "RPBE": 0.89}, "agreement": "The slab's 3 methods with dispersion span 0.06 eV, or 8% of r²SCAN+rVV10's value.", "zero_point_term_to_add_eV": {"r²SCAN+rVV10": -0.02}}, {"quantity": "adsorption energy", "definition": "The energy of the path's start less that of the reactants apart. It's negative where the gas binds, before it reacts. Only places near the reacting sites were searched.", "eV": {"r²SCAN+rVV10": -1.11, "HSE06-D3(BJ)": -1.36, "rev-vdW-DF2": -0.98, "RPBE": -0.22}, "agreement": "The slab's 3 methods with dispersion agree on the sign, and span 0.38 eV, or 34% of r²SCAN+rVV10's value. RPBE, without dispersion, has the same sign as r²SCAN+rVV10."}, {"quantity": "reaction energy", "definition": "The energy of the path's end less that of the reactants apart. It's negative where the step releases energy. The product is the minimum in which this path ends, and may not be the lowest.", "eV": {"r²SCAN+rVV10": -0.68, "HSE06-D3(BJ)": -0.92, "rev-vdW-DF2": -0.6, "RPBE": 0.31}, "agreement": "The slab's 3 methods with dispersion agree on the sign, and span 0.32 eV, or 47% of r²SCAN+rVV10's value. RPBE, without dispersion, has the opposite sign to r²SCAN+rVV10."}, {"quantity": "reaction energy to the lowest product found", "definition": "The same equation's energy, to the lowest product of a separate search over sites and conformers, which a learned potential proposed and DFT relaxed. No path to that product was calculated. This case's series take this value. Its route or site, before it relaxed: Sb(CH₃)₂ goes to the In atom and CH₃ to the P atom. In it In8 is bonded to P5, P4, P20 and Sb73; P10 is bonded to C74, In1, In2 and In22; Sb73 is bonded to C82, C78 and In8; C74 is bonded to H77, H76, H75 and P10.", "eV": {"r²SCAN+rVV10": -0.9, "HSE06-D3(BJ)": -1.17, "rev-vdW-DF2": -0.86, "RPBE": 0.12}, "agreement": "The slab's 3 methods with dispersion agree on the sign, and span 0.31 eV, or 34% of r²SCAN+rVV10's value. RPBE, without dispersion, has the opposite sign to r²SCAN+rVV10."}], "rate_constants": {"about": "log₁₀ of rates in s⁻¹ over one saddle at one site, by harmonic transition-state theory. Each takes its method's energies, and r²SCAN+rVV10's quantum vibrations of the atoms that the zero-point terms cover, with those under 50 cm⁻¹ raised to that. The spread is that of the methods with dispersion. It isn't the whole error, since tunnelling, other paths, anharmonic motion and the other atoms' entropy are left out. None is given where a barrier is too low for the theory, or from a molecule that the method binds by under 3kT. They haven't been checked against measurements, and aren't rates of growth or etching.", "tables": [{"of": "From the path's start over the saddle. The molecule can desorb instead, so this doesn't rank gases by how readily they react.", "rates": [{"celsius": 400, "log10_per_second": {"r²SCAN+rVV10": 4.0, "HSE06-D3(BJ)": 3.8, "rev-vdW-DF2": 4.8, "RPBE": 2.1}, "spread_in_decades": 1.0}, {"celsius": 550, "log10_per_second": {"r²SCAN+rVV10": 5.6, "HSE06-D3(BJ)": 5.4, "rev-vdW-DF2": 6.2, "RPBE": null}, "spread_in_decades": 0.8}, {"celsius": 700, "log10_per_second": {"r²SCAN+rVV10": 6.6, "HSE06-D3(BJ)": 6.5, "rev-vdW-DF2": 7.2, "RPBE": null}, "spread_in_decades": 0.7}]}, {"of": "Backwards from the path's end over the saddle.", "rates": [{"celsius": 400, "log10_per_second": {"r²SCAN+rVV10": 6.7, "HSE06-D3(BJ)": 6.6, "rev-vdW-DF2": 7.1, "RPBE": 5.5}, "spread_in_decades": 0.5}, {"celsius": 550, "log10_per_second": {"r²SCAN+rVV10": 7.7, "HSE06-D3(BJ)": 7.6, "rev-vdW-DF2": 8.0, "RPBE": 6.7}, "spread_in_decades": 0.4}, {"celsius": 700, "log10_per_second": {"r²SCAN+rVV10": 8.4, "HSE06-D3(BJ)": 8.3, "rev-vdW-DF2": 8.6, "RPBE": 7.5}, "spread_in_decades": 0.3}]}]}, "notes": ["HSE06-D3(BJ)'s exact exchange is on VASP's coarser grid (PRECFOCK = Fast). "], "states": {"about": "All of these are r²SCAN+rVV10's, unless a key names another method. An atom's number is its place in the cell, and a bonded neighbour is any atom within about 1.3 times the sum of the covalent radii, which at a saddle can be a mere contact. Energies count from the surface before the step, with any arriving gas far away. An imaginary wavenumber is from DFT's curvature along a direction that the optimiser's model gave, so its size is roughly a lower limit. Stiff vibrations are the harmonic ones above 1300 cm⁻¹, of the atoms around the reacting bonds alone. A slab's gap and edges are those of the whole thin slab at its k-points, surface states and underside included, so they aren't the material's own. Those points omit Γ, so they can overstate even the slab's gap, and serve only to compare states. Where a molecule has no bound empty level, its LUMO is a state of its box. The dipole is the whole cell's, and is positive where its positive end is on top. Bader's charges are from VASP's smooth valence density, in basins that critic2 found, and in tests lay up to 0.23 e from those of our DFT code (about 6% of Si's, and 10% of H's). ", "in_order": [{"state": "the surface before the step", "is": "a minimum", "bonded_neighbours_Å": {"In8": "P5 2.51, P4 2.51, P20 2.52", "P10": "In1 2.51, In2 2.51, In22 2.57"}, "bader_charges_e": {"In8": 0.84, "P10": -0.79}, "gap_eV": {"r²SCAN+rVV10": 1.96, "HSE06-D3(BJ)": 2.37}, "band_edges_from_the_vacuum_eV": {"r²SCAN+rVV10": {"highest_filled": -5.61, "lowest_empty": -3.66}, "HSE06-D3(BJ)": {"highest_filled": -5.83, "lowest_empty": -3.46}}, "dipole_e_Å": -0.01}, {"state": "the arriving gas", "is": "a molecule of SbC₃H₉", "lengths_Å": {"Sb73–C74": 2.17}, "stiff_vibrations_per_cm": [1443, 1452, 3029, 3129, 3131], "bonded_neighbours_Å": {"Sb73": "C78 2.17, C82 2.17, C74 2.17", "C74": "H77 1.09, H75 1.09, H76 1.09, Sb73 2.17"}, "bader_charges_e": {"Sb73": 1.02, "C74": -0.29}, "homo_lumo_gap_eV": {"r²SCAN+rVV10": 5.34, "HSE06-D3(BJ)": 5.56}}, {"state": "the path's start", "is": "a minimum", "energy_eV": -1.11, "lengths_Å": {"Sb73–P10": 4.03, "C74–In8": 4.02, "Sb73–C74": 2.15}, "stiff_vibrations_per_cm": [1439, 1446, 3038, 3140, 3145], "bonded_neighbours_Å": {"In8": "P20 2.53, P5 2.54, P4 2.55, Sb73 2.96", "P10": "In2 2.51, In1 2.52, In22 2.58", "Sb73": "C82 2.14, C78 2.14, C74 2.15, In8 2.96", "C74": "H75 1.09, H77 1.09, H76 1.09, Sb73 2.15"}, "bader_charges_e": {"In8": 0.82, "P10": -0.85, "Sb73": 1.06, "C74": -0.37, "sum over the atoms from the gas": 0.21}, "gap_eV": {"r²SCAN+rVV10": 1.98, "HSE06-D3(BJ)": 2.4}, "dipole_e_Å": 0.6, "other_bonds_since_the_reactants": "In8–Sb73 formed"}, {"state": "the saddle", "is": "a saddle", "energy_eV": 0.05, "lengths_Å": {"Sb73–P10": 2.78, "C74–In8": 2.48, "Sb73–C74": 2.6}, "angles_deg": {"C74–Sb73–P10": 174, "Sb73–C74–In8": 76}, "stiff_vibrations_per_cm": [1413, 1437, 3008, 3082, 3129], "bonded_neighbours_Å": {"In8": "C74 2.48, P5 2.54, P4 2.55, P20 2.63, Sb73 3.13", "P10": "In2 2.52, In1 2.53, In22 2.62, Sb73 2.78", "Sb73": "C82 2.16, C78 2.17, C74 2.60, P10 2.78, In8 3.13", "C74": "H75 1.09, H76 1.09, H77 1.10, In8 2.48, Sb73 2.60"}, "bader_charges_e": {"In8": 0.97, "P10": -0.89, "Sb73": 1.04, "C74": -0.45, "sum over the atoms from the gas": 0.02}, "gap_eV": {"r²SCAN+rVV10": 1.67, "HSE06-D3(BJ)": 2.08}, "dipole_e_Å": 0.37}, {"state": "the path's end", "is": "a minimum", "energy_eV": -0.68, "lengths_Å": {"Sb73–P10": 2.55, "C74–In8": 2.18, "Sb73–C74": 3.68}, "stiff_vibrations_per_cm": [1440, 1442, 3026, 3112, 3131], "bonded_neighbours_Å": {"In8": "C74 2.18, P4 2.58, P5 2.58, P20 2.64", "P10": "Sb73 2.55, In1 2.55, In2 2.57, In22 2.63", "Sb73": "C82 2.17, C78 2.17, P10 2.55", "C74": "H76 1.09, H75 1.09, H77 1.09, In8 2.18"}, "bader_charges_e": {"In8": 0.99, "P10": -0.89, "Sb73": 0.94, "C74": -0.24, "sum over the atoms from the gas": -0.06}, "gap_eV": {"r²SCAN+rVV10": 1.85, "HSE06-D3(BJ)": 2.29}, "dipole_e_Å": 0.32}]}, "structures": {"about": "Positions in Å of the reacting groups and the atoms that hold them, with the vacuum along +z. The slab is periodic in its plane, so two bonded atoms may be printed a cell apart. The minima and saddles are r²SCAN+rVV10's.", "the path's start": "In1 0.00 11.27 15.31; In2 4.18 11.28 15.31; P4 2.08 4.13 15.95; P5 6.22 4.18 15.99; In8 4.14 5.57 15.51; P10 2.09 10.03 15.96; P20 4.16 7.27 13.64; In22 2.10 8.74 13.73; Sb73 3.65 6.97 18.07; C74 4.27 5.53 19.53; H75 5.36 5.46 19.54; H76 3.90 5.82 20.51; H77 3.86 4.56 19.25; C78 1.57 7.03 18.59; H79 1.05 7.74 17.94; H80 1.16 6.02 18.47; H81 1.48 7.34 19.63; C82 4.32 8.75 19.05; H83 4.09 8.66 20.12; H84 5.40 8.87 18.91; H85 3.80 9.60 18.62", "the saddle": "In1 -0.15 11.40 15.30; In2 4.22 11.38 15.27; P4 2.06 4.07 15.98; P5 6.29 4.07 15.98; In8 4.18 5.47 15.79; P10 2.04 10.24 15.84; P20 4.15 7.17 13.78; In22 2.12 8.73 13.70; Sb73 3.17 8.09 17.18; C74 4.35 6.01 18.21; H75 5.37 6.37 18.37; H76 3.71 6.32 19.04; H77 4.33 4.92 18.24; C78 1.25 7.42 17.95; H79 0.47 7.65 17.21; H80 1.29 6.34 18.13; H81 1.01 7.94 18.87; C82 3.79 9.11 18.99; H83 3.40 8.58 19.86; H84 4.88 9.13 19.01; H85 3.40 10.12 18.95", "the path's end": "In1 -0.22 11.44 15.22; In2 4.34 11.42 15.30; P4 2.11 4.12 16.04; P5 6.25 4.03 15.95; In8 4.21 5.61 15.93; P10 2.04 10.34 15.67; P20 4.17 7.17 13.81; In22 2.12 8.65 13.65; Sb73 1.71 9.00 17.81; C74 4.61 6.73 17.77; H75 5.03 7.71 17.54; H76 3.73 6.84 18.40; H77 5.36 6.14 18.31; C78 0.40 10.44 18.76; H79 -0.64 10.29 18.46; H80 0.49 10.28 19.84; H81 0.72 11.45 18.53; C82 3.42 9.85 18.82; H83 3.48 9.40 19.82; H84 4.34 9.63 18.28; H85 3.28 10.93 18.91"}, "run_times": ["relaxations with the learned potential PET-MAD and D3(BJ) (72 atoms): 23 s on 8 vCPUs (AMD EPYC).", "search for the step's paths with the learned potential PET-MAD and D3(BJ) (85 atoms): 1,025 s on 16 vCPUs (Intel Xeon).", "r²SCAN+rVV10 relaxation in VASP, with the learned potential PET-MAD choosing the steps, 5 runs (72 to 85 atoms): 824 to 3,068 s each on 32 vCPUs (AMD EPYC, Intel Xeon).", "r²SCAN+rVV10 single point in VASP, after a rough start in RPBE, 8 runs (72 to 85 atoms): 552 to 847 s each on 32 vCPUs (AMD EPYC, Intel Xeon).", "r²SCAN+rVV10 relaxation of a molecule in VASP, with the learned potential PET-MAD choosing the steps, 2 runs (13 atoms): 214 to 2,487 s each on 8 vCPUs (AMD EPYC, Intel Xeon).", "r²SCAN+rVV10 single point of a molecule in VASP, after a rough start in RPBE (13 atoms): 165 s on 8 vCPUs (AMD EPYC).", "r²SCAN+rVV10 search for saddles and their ends in VASP, with the learned potential PET-MAD choosing the steps (85 atoms): 10,339 s on 32 vCPUs (AMD EPYC).", "rev-vdW-DF2 single point of a molecule in VASP, after a rough start in RPBE (13 atoms): 68 s on 8 vCPUs (AMD EPYC).", "RPBE single point of a molecule in VASP, after a rough start in RPBE (13 atoms): 42 s on 8 vCPUs (AMD EPYC).", "HSE06-D3(BJ) single point of a molecule in VASP, after a rough start in RPBE (13 atoms): 60 s on 8 vCPUs (AMD EPYC).", "rev-vdW-DF2 single point in VASP, after a rough start in RPBE, 5 runs (72 to 85 atoms): 388 to 716 s each on 32 vCPUs (AMD EPYC).", "RPBE single point in VASP, after a rough start in RPBE, 5 runs (72 to 85 atoms): 230 to 494 s each on 32 vCPUs (AMD EPYC, Intel Xeon).", "HSE06-D3(BJ) single point in VASP, after a rough start in RPBE, 5 runs (72 to 85 atoms): 2,267 to 6,234 s each on 32 vCPUs (AMD EPYC, Intel Xeon).", "r²SCAN+rVV10 force constants by finite differences in VASP, 4 runs (72 to 85 atoms): 9,875 to 20,493 s each on 32 vCPUs (AMD EPYC, Intel Xeon).", "r²SCAN+rVV10 force constants by finite differences in VASP (13 atoms): 1,332 s on 8 vCPUs (AMD EPYC).", "search for the lowest product with the learned potential PET-MAD and D3(BJ) (85 atoms): 337 s on 16 vCPUs (AMD EPYC)."]}